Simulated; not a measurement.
{"series": "Fluorite oxides with 2 Ce on cation sites, in a cell of 32 formula units, as a (001) film at +1% strain", "what_changes": "the host", "about": "These values are gathered from the members' own records, and the series may have further members that aren't given here. A pair of members is compared in the methods that have both. The methods disagree on it if two put it in opposite orders, each by more than any stated margin, and it's otherwise too close to tell if one is within that margin. Signs are counted likewise. A percentage is null where the mean size is within the margin. Agreement between methods doesn't show that they're right.", "quantities": [{"quantity": "the monoclinic (P2₁/c) phase's energy over that of the polar phase in the film's named orientation, in meV per formula unit", "methods_and_checks": ["DFT, from structures that the learned potential PET-MAD proposed. Each semilocal functional has its own relaxations, and any other method is a single point on those of r²SCAN+rVV10. A film is a bulk cell, strained from its own composition's stress-free polar phase. This phase takes its lowest orientation on that plane in r²SCAN+rVV10, while the polar one that it's set against isn't turned. The other methods mostly keep that orientation, which needn't be their lowest. The nearest checks against measurements follow, for r²SCAN+rVV10. The tetragonal phase's energy over the monoclinic's at 0 K, against the heats of that change in hot HfO2 and ZrO2: 28% too high on 2 values (mark 30%); the change is 98% off. This missed our marks. Whether the dopants with which one lab found a high remanent polarisation (Y, La, Sr, Ba, Nd, Sm and Er) favour polar over monoclinic HfO2, at 6.25%, more than those with a low one (Al, Ga, In, Mg, Co and Ni): 42 of 42 pairs go the right way. This met our marks. The order within either group wasn't tested. Which way HfO2's phases move with more Y, Sr, Ba, Mg or Ce, against experiment: 5 of 6 go the right way. This met our marks. The wrong one is Mg's."], "members": [{"member": "Hf0.5Zr0.5O2", "r²SCAN+rVV10": -23.3, "r²SCAN": -36.2, "PBEsol": -40.9, "LDA": -30.2, "HSE06": -45.7}, {"member": "HfO2", "r²SCAN+rVV10": -26.5, "r²SCAN": -39.9, "PBEsol": -43.4, "LDA": -33.3, "HSE06": -47.2}, {"member": "ZrO2", "r²SCAN+rVV10": -20.6, "r²SCAN": -32.7, "PBEsol": -38.9, "LDA": -27.5, "HSE06": -44.3}], "agreement": {"margin": 2.0, "all methods": {"on_each_member's_sign": {"agree": 3, "disagree": 0}, "on_each_pair's_order": {"agree": 1, "disagree": 0, "too_close_to_tell": 2}}, "r²SCAN against r²SCAN+rVV10": {"on_each_member's_sign": {"agree": 3, "disagree": 0}, "on_each_pair's_order": {"agree": 3, "disagree": 0}, "mean_difference": -12.8, "mean_absolute_difference_as_percent_of_the_mean_size": 54.5, "mean_absolute_difference_in_changes_between_members_as_percent_of_their_mean_size": 22.0}, "PBEsol against r²SCAN+rVV10": {"on_each_member's_sign": {"agree": 3, "disagree": 0}, "on_each_pair's_order": {"agree": 2, "disagree": 0, "too_close_to_tell": 1}, "mean_difference": -17.6, "mean_absolute_difference_as_percent_of_the_mean_size": 75.0, "mean_absolute_difference_in_changes_between_members_as_percent_of_their_mean_size": 23.7}, "LDA against r²SCAN+rVV10": {"on_each_member's_sign": {"agree": 3, "disagree": 0}, "on_each_pair's_order": {"agree": 3, "disagree": 0}, "mean_difference": -6.87, "mean_absolute_difference_as_percent_of_the_mean_size": 29.3, "mean_absolute_difference_in_changes_between_members_as_percent_of_their_mean_size": 1.7}, "HSE06 against r²SCAN+rVV10": {"on_each_member's_sign": {"agree": 3, "disagree": 0}, "on_each_pair's_order": {"agree": 1, "disagree": 0, "too_close_to_tell": 2}, "mean_difference": -22.3, "mean_absolute_difference_as_percent_of_the_mean_size": 94.9, "mean_absolute_difference_in_changes_between_members_as_percent_of_their_mean_size": 50.8}}}, {"quantity": "the best-oriented polar phase's energy over that of the polar phase in the film's named orientation, in meV per formula unit", "methods_and_checks": ["DFT, from structures that the learned potential PET-MAD proposed. Each semilocal functional has its own relaxations, and any other method is a single point on those of r²SCAN+rVV10. A film is a bulk cell, strained from its own composition's stress-free polar phase. This phase takes its lowest orientation on that plane in r²SCAN+rVV10, while the polar one that it's set against isn't turned. The other methods mostly keep that orientation, which needn't be their lowest. The nearest checks against measurements follow, for r²SCAN+rVV10. The tetragonal phase's energy over the monoclinic's at 0 K, against the heats of that change in hot HfO2 and ZrO2: 28% too high on 2 values (mark 30%); the change is 98% off. This missed our marks. Whether the dopants with which one lab found a high remanent polarisation (Y, La, Sr, Ba, Nd, Sm and Er) favour polar over monoclinic HfO2, at 6.25%, more than those with a low one (Al, Ga, In, Mg, Co and Ni): 42 of 42 pairs go the right way. This met our marks. The order within either group wasn't tested. Which way HfO2's phases move with more Y, Sr, Ba, Mg or Ce, against experiment: 5 of 6 go the right way. This met our marks. The wrong one is Mg's."], "members": [{"member": "Hf0.5Zr0.5O2", "r²SCAN+rVV10": -4.5, "r²SCAN": -4.6, "PBEsol": -4.2, "LDA": -3.9, "HSE06": -4.1}, {"member": "HfO2", "r²SCAN+rVV10": -4.9, "r²SCAN": -5.0, "PBEsol": -4.5, "LDA": -4.3, "HSE06": -3.0}, {"member": "ZrO2", "r²SCAN+rVV10": -4.3, "r²SCAN": -4.4, "PBEsol": -3.9, "LDA": -3.6, "HSE06": -5.1}], "agreement": {"margin": 2.0, "all methods": {"on_each_member's_sign": {"agree": 3, "disagree": 0}, "on_each_pair's_order": {"agree": 0, "disagree": 0, "too_close_to_tell": 3}}, "r²SCAN against r²SCAN+rVV10": {"on_each_member's_sign": {"agree": 3, "disagree": 0}, "on_each_pair's_order": {"agree": 0, "disagree": 0, "too_close_to_tell": 3}, "mean_difference": -0.1, "mean_absolute_difference_as_percent_of_the_mean_size": 2.2, "mean_absolute_difference_in_changes_between_members_as_percent_of_their_mean_size": null}, "PBEsol against r²SCAN+rVV10": {"on_each_member's_sign": {"agree": 3, "disagree": 0}, "on_each_pair's_order": {"agree": 0, "disagree": 0, "too_close_to_tell": 3}, "mean_difference": 0.367, "mean_absolute_difference_as_percent_of_the_mean_size": 8.0, "mean_absolute_difference_in_changes_between_members_as_percent_of_their_mean_size": null}, "LDA against r²SCAN+rVV10": {"on_each_member's_sign": {"agree": 3, "disagree": 0}, "on_each_pair's_order": {"agree": 0, "disagree": 0, "too_close_to_tell": 3}, "mean_difference": 0.633, "mean_absolute_difference_as_percent_of_the_mean_size": 13.9, "mean_absolute_difference_in_changes_between_members_as_percent_of_their_mean_size": null}, "HSE06 against r²SCAN+rVV10": {"on_each_member's_sign": {"agree": 3, "disagree": 0}, "on_each_pair's_order": {"agree": 0, "disagree": 0, "too_close_to_tell": 3}, "mean_difference": 0.5, "mean_absolute_difference_as_percent_of_the_mean_size": 22.6, "mean_absolute_difference_in_changes_between_members_as_percent_of_their_mean_size": null}}}, {"quantity": "the polar phase's gap, in eV", "methods_and_checks": ["DFT, from structures that the learned potential PET-MAD proposed. Each semilocal functional has its own relaxations, and any other method is a single point on those of r²SCAN+rVV10. A film is a bulk cell, strained from its own composition's stress-free polar phase. The gap counts a defect's level. The nearest checks against measurements follow. The HSE06 gap, against a film of Hf0.5Zr0.5O2: 6% too high on 1 value (mark 10%). This met our marks."], "members": [{"member": "Hf0.5Zr0.5O2", "r²SCAN+rVV10": 2.32, "r²SCAN": 2.28, "PBEsol": 2.04, "LDA": 2.11, "HSE06": 3.92}, {"member": "HfO2", "r²SCAN+rVV10": 2.33, "r²SCAN": 2.29, "PBEsol": 2.04, "LDA": 2.11, "HSE06": 3.94}, {"member": "ZrO2", "r²SCAN+rVV10": 2.32, "r²SCAN": 2.28, "PBEsol": 2.04, "LDA": 2.11, "HSE06": 3.91}], "agreement": {"margin": 0.03, "all methods": {"on_each_member's_sign": {"agree": 3, "disagree": 0}, "on_each_pair's_order": {"agree": 0, "disagree": 0, "too_close_to_tell": 3}}, "r²SCAN against r²SCAN+rVV10": {"on_each_member's_sign": {"agree": 3, "disagree": 0}, "on_each_pair's_order": {"agree": 0, "disagree": 0, "too_close_to_tell": 3}, "mean_difference": -0.04, "mean_absolute_difference_as_percent_of_the_mean_size": 1.7, "mean_absolute_difference_in_changes_between_members_as_percent_of_their_mean_size": null}, "PBEsol against r²SCAN+rVV10": {"on_each_member's_sign": {"agree": 3, "disagree": 0}, "on_each_pair's_order": {"agree": 0, "disagree": 0, "too_close_to_tell": 3}, "mean_difference": -0.283, "mean_absolute_difference_as_percent_of_the_mean_size": 12.2, "mean_absolute_difference_in_changes_between_members_as_percent_of_their_mean_size": null}, "LDA against r²SCAN+rVV10": {"on_each_member's_sign": {"agree": 3, "disagree": 0}, "on_each_pair's_order": {"agree": 0, "disagree": 0, "too_close_to_tell": 3}, "mean_difference": -0.213, "mean_absolute_difference_as_percent_of_the_mean_size": 9.2, "mean_absolute_difference_in_changes_between_members_as_percent_of_their_mean_size": null}, "HSE06 against r²SCAN+rVV10": {"on_each_member's_sign": {"agree": 3, "disagree": 0}, "on_each_pair's_order": {"agree": 0, "disagree": 0, "too_close_to_tell": 3}, "mean_difference": 1.6, "mean_absolute_difference_as_percent_of_the_mean_size": 68.9, "mean_absolute_difference_in_changes_between_members_as_percent_of_their_mean_size": null}}}, {"quantity": "the barrier to uniform reversal by the tetragonal structure, in meV per formula unit", "methods_and_checks": ["DFT, from structures that the learned potential PET-MAD proposed. Each semilocal functional has its own relaxations, and any other method is a single point on those of r²SCAN+rVV10. A film is a bulk cell, strained from its own composition's stress-free polar phase. A barrier is its top over the starting state, so it leaves out the larger climb from any lower structure on the way. Barriers have no measured values. The nearest checks against measurements follow, for r²SCAN+rVV10. The steepest slope of a uniform reversal's energy against its polarisation, on the route where it's least, against the coercive fields along c of (111) HfO2 films with Ce, Y or Zr: 7.7 times as large on 5 values (mark 50%). This missed our marks. Films switch by nuclei and moving walls."], "members": [{"member": "Hf0.5Zr0.5O2", "r²SCAN+rVV10": 54.4, "r²SCAN": 53.4, "PBEsol": 51.9, "LDA": 50.8, "HSE06": 52.8}, {"member": "HfO2", "note": "Its own record lists a doubt. In r²SCAN the band by the tetragonal structure falls into another phase, and has its top between two forms of that, so its top (67.1 meV per formula unit) isn't counted as this route's barrier. In PBEsol the band by the tetragonal structure settled on another way than in r²SCAN+rVV10, so its top (70.2 meV per formula unit) isn't counted as this route's barrier. In LDA the band by the tetragonal structure settled on another way than in r²SCAN+rVV10, so its top (74.5 meV per formula unit) isn't counted as this route's barrier.", "r²SCAN+rVV10": 76.3, "HSE06": 69.2}, {"member": "ZrO2", "r²SCAN+rVV10": 34.3, "r²SCAN": 33.6, "PBEsol": 34.2, "LDA": 33.0, "HSE06": 33.8}], "agreement": {"margin": 2.0, "all methods": {"on_each_member's_sign": {"agree": 3, "disagree": 0}, "on_each_pair's_order": {"agree": 3, "disagree": 0}}, "HSE06 against r²SCAN+rVV10": {"on_each_member's_sign": {"agree": 3, "disagree": 0}, "on_each_pair's_order": {"agree": 3, "disagree": 0}, "mean_difference": -3.07, "mean_absolute_difference_as_percent_of_the_mean_size": 5.6, "mean_absolute_difference_in_changes_between_members_as_percent_of_their_mean_size": 15.7}, "r²SCAN against r²SCAN+rVV10": {"on_each_member's_sign": {"agree": 2, "disagree": 0}, "on_each_pair's_order": {"agree": 1, "disagree": 0}, "mean_difference": -0.85, "mean_absolute_difference_as_percent_of_the_mean_size": 1.9, "mean_absolute_difference_in_changes_between_members_as_percent_of_their_mean_size": 1.5}, "PBEsol against r²SCAN+rVV10": {"on_each_member's_sign": {"agree": 2, "disagree": 0}, "on_each_pair's_order": {"agree": 1, "disagree": 0}, "mean_difference": -1.3, "mean_absolute_difference_as_percent_of_the_mean_size": 2.9, "mean_absolute_difference_in_changes_between_members_as_percent_of_their_mean_size": 11.9}, "LDA against r²SCAN+rVV10": {"on_each_member's_sign": {"agree": 2, "disagree": 0}, "on_each_pair's_order": {"agree": 1, "disagree": 0}, "mean_difference": -2.45, "mean_absolute_difference_as_percent_of_the_mean_size": 5.5, "mean_absolute_difference_in_changes_between_members_as_percent_of_their_mean_size": 11.4}}}, {"quantity": "the barrier to uniform reversal across the cation planes, in meV per formula unit", "methods_and_checks": ["DFT, from structures that the learned potential PET-MAD proposed. Each semilocal functional has its own relaxations, and any other method is a single point on those of r²SCAN+rVV10. A film is a bulk cell, strained from its own composition's stress-free polar phase. A barrier is its top over the starting state, so it leaves out the larger climb from any lower structure on the way. Barriers have no measured values. The nearest checks against measurements follow, for r²SCAN+rVV10. The steepest slope of a uniform reversal's energy against its polarisation, on the route where it's least, against the coercive fields along c of (111) HfO2 films with Ce, Y or Zr: 7.7 times as large on 5 values (mark 50%). This missed our marks. Films switch by nuclei and moving walls."], "members": [{"member": "Hf0.5Zr0.5O2", "r²SCAN+rVV10": 150.3, "r²SCAN": 166.6, "PBEsol": 153.6, "LDA": 146.2, "HSE06": 186.5}, {"member": "HfO2", "r²SCAN+rVV10": 167.7, "r²SCAN": 184.3, "PBEsol": 169.5, "LDA": 162.3, "HSE06": 201.7}, {"member": "ZrO2", "r²SCAN+rVV10": 134.3, "r²SCAN": 150.7, "PBEsol": 138.9, "LDA": 131.1, "HSE06": 172.9}], "agreement": {"margin": 2.0, "all methods": {"on_each_member's_sign": {"agree": 3, "disagree": 0}, "on_each_pair's_order": {"agree": 3, "disagree": 0}}, "r²SCAN against r²SCAN+rVV10": {"on_each_member's_sign": {"agree": 3, "disagree": 0}, "on_each_pair's_order": {"agree": 3, "disagree": 0}, "mean_difference": 16.4, "mean_absolute_difference_as_percent_of_the_mean_size": 10.9, "mean_absolute_difference_in_changes_between_members_as_percent_of_their_mean_size": 0.9}, "PBEsol against r²SCAN+rVV10": {"on_each_member's_sign": {"agree": 3, "disagree": 0}, "on_each_pair's_order": {"agree": 3, "disagree": 0}, "mean_difference": 3.23, "mean_absolute_difference_as_percent_of_the_mean_size": 2.1, "mean_absolute_difference_in_changes_between_members_as_percent_of_their_mean_size": 8.4}, "LDA against r²SCAN+rVV10": {"on_each_member's_sign": {"agree": 3, "disagree": 0}, "on_each_pair's_order": {"agree": 3, "disagree": 0}, "mean_difference": -4.23, "mean_absolute_difference_as_percent_of_the_mean_size": 2.8, "mean_absolute_difference_in_changes_between_members_as_percent_of_their_mean_size": 6.6}, "HSE06 against r²SCAN+rVV10": {"on_each_member's_sign": {"agree": 3, "disagree": 0}, "on_each_pair's_order": {"agree": 3, "disagree": 0}, "mean_difference": 36.3, "mean_absolute_difference_as_percent_of_the_mean_size": 24.1, "mean_absolute_difference_in_changes_between_members_as_percent_of_their_mean_size": 13.8}}}, {"quantity": "the barrier on the lowest free path found, in meV per formula unit", "methods_and_checks": ["DFT, from structures that the learned potential PET-MAD proposed. Each semilocal functional has its own relaxations, and any other method is a single point on those of r²SCAN+rVV10. A film is a bulk cell, strained from its own composition's stress-free polar phase. A barrier is its top over the starting state, so it leaves out the larger climb from any lower structure on the way. On a free path the rows of atoms needn't reverse in step, so its barrier depends on the cell's size. The main method is r²SCAN+rVV10. The other methods have only the saddle that is highest in the main one. Barriers have no measured values. The nearest checks against measurements follow, for r²SCAN+rVV10. The steepest slope of a uniform reversal's energy against its polarisation, on the route where it's least, against the coercive fields along c of (111) HfO2 films with Ce, Y or Zr: 7.7 times as large on 5 values (mark 50%). This missed our marks. Films switch by nuclei and moving walls."], "members": [{"member": "Hf0.5Zr0.5O2", "note": "Its own record lists a doubt. On the free path HSE06 has only a point at the r²SCAN+rVV10 top, and is much lower there. Its own top may lie elsewhere on that path and be higher.", "r²SCAN+rVV10": 37.2, "r²SCAN": 27.1, "PBEsol": 31.9, "LDA": 40.6, "HSE06": 23.2}, {"member": "HfO2", "note": "Its rows are in step at its top.", "r²SCAN+rVV10": 32.4, "r²SCAN": 23.0, "PBEsol": 28.6, "LDA": 38.4, "HSE06": 22.7}, {"member": "ZrO2", "r²SCAN+rVV10": 32.4, "r²SCAN": 31.4, "PBEsol": 32.6, "LDA": 31.0, "HSE06": 32.9}], "agreement": {"margin": 2.0, "all methods": {"on_each_member's_sign": {"agree": 3, "disagree": 0}, "on_each_pair's_order": {"agree": 0, "disagree": 2, "too_close_to_tell": 1}}, "r²SCAN against r²SCAN+rVV10": {"on_each_member's_sign": {"agree": 3, "disagree": 0}, "on_each_pair's_order": {"agree": 1, "disagree": 1, "too_close_to_tell": 1}, "mean_difference": -6.83, "mean_absolute_difference_as_percent_of_the_mean_size": 20.1, "mean_absolute_difference_in_changes_between_members_as_percent_of_their_mean_size": 189.6}, "PBEsol against r²SCAN+rVV10": {"on_each_member's_sign": {"agree": 3, "disagree": 0}, "on_each_pair's_order": {"agree": 1, "disagree": 0, "too_close_to_tell": 2}, "mean_difference": -2.97, "mean_absolute_difference_as_percent_of_the_mean_size": 9.1, "mean_absolute_difference_in_changes_between_members_as_percent_of_their_mean_size": 114.6}, "LDA against r²SCAN+rVV10": {"on_each_member's_sign": {"agree": 3, "disagree": 0}, "on_each_pair's_order": {"agree": 2, "disagree": 0, "too_close_to_tell": 1}, "mean_difference": 2.67, "mean_absolute_difference_as_percent_of_the_mean_size": 10.6, "mean_absolute_difference_in_changes_between_members_as_percent_of_their_mean_size": 154.2}, "HSE06 against r²SCAN+rVV10": {"on_each_member's_sign": {"agree": 3, "disagree": 0}, "on_each_pair's_order": {"agree": 0, "disagree": 1, "too_close_to_tell": 2}, "mean_difference": -7.73, "mean_absolute_difference_as_percent_of_the_mean_size": 23.7, "mean_absolute_difference_in_changes_between_members_as_percent_of_their_mean_size": 302.1}}}, {"quantity": "the polarisation that reverses by the tetragonal structure, in μC/cm²", "methods_and_checks": ["DFT, from structures that the learned potential PET-MAD proposed. Each semilocal functional has its own relaxations, and any other method is a single point on those of r²SCAN+rVV10. A film is a bulk cell, strained from its own composition's stress-free polar phase. The nearest checks against measurements follow, for r²SCAN+rVV10. The polarisation by the tetragonal route, against spontaneous ones inferred from Y-doped HfO2 films: 12% off on 3 values (mark 20%). This met our marks. That polarisation, against √3 times the remanent one of (111) HfO2 films with Ce, Y or Zr: 2.1 times as large on 5 values (mark 20%); the changes are 46% off; 2 of 2 go the right way. This missed our marks. A remanent value counts only the part of a film that is polar and switches."], "members": [{"member": "Hf0.5Zr0.5O2", "r²SCAN+rVV10": 47.9, "r²SCAN": 45.4, "PBEsol": 48.3, "LDA": 50.9}, {"member": "HfO2", "r²SCAN+rVV10": 48.4, "r²SCAN": 45.9, "PBEsol": 48.5, "LDA": 51.2}, {"member": "ZrO2", "r²SCAN+rVV10": 47.3, "r²SCAN": 44.7, "PBEsol": 48.0, "LDA": 50.5}], "agreement": {"margin": 0.3, "all methods": {"on_each_member's_sign": {"agree": 3, "disagree": 0}, "on_each_pair's_order": {"agree": 1, "disagree": 0, "too_close_to_tell": 2}}, "r²SCAN against r²SCAN+rVV10": {"on_each_member's_sign": {"agree": 3, "disagree": 0}, "on_each_pair's_order": {"agree": 3, "disagree": 0}, "mean_difference": -2.53, "mean_absolute_difference_as_percent_of_the_mean_size": 5.3, "mean_absolute_difference_in_changes_between_members_as_percent_of_their_mean_size": 9.1}, "PBEsol against r²SCAN+rVV10": {"on_each_member's_sign": {"agree": 3, "disagree": 0}, "on_each_pair's_order": {"agree": 1, "disagree": 0, "too_close_to_tell": 2}, "mean_difference": 0.4, "mean_absolute_difference_as_percent_of_the_mean_size": 0.8, "mean_absolute_difference_in_changes_between_members_as_percent_of_their_mean_size": 54.5}, "LDA against r²SCAN+rVV10": {"on_each_member's_sign": {"agree": 3, "disagree": 0}, "on_each_pair's_order": {"agree": 2, "disagree": 0, "too_close_to_tell": 1}, "mean_difference": 3.0, "mean_absolute_difference_as_percent_of_the_mean_size": 6.3, "mean_absolute_difference_in_changes_between_members_as_percent_of_their_mean_size": 36.4}}}, {"quantity": "the polarisation that reverses across the cation planes, in μC/cm²", "methods_and_checks": ["DFT, from structures that the learned potential PET-MAD proposed. Each semilocal functional has its own relaxations, and any other method is a single point on those of r²SCAN+rVV10. A film is a bulk cell, strained from its own composition's stress-free polar phase. The nearest checks against measurements follow, for r²SCAN+rVV10. The polarisation by the tetragonal route, against spontaneous ones inferred from Y-doped HfO2 films: 12% off on 3 values (mark 20%). This met our marks. That polarisation, against √3 times the remanent one of (111) HfO2 films with Ce, Y or Zr: 2.1 times as large on 5 values (mark 20%); the changes are 46% off; 2 of 2 go the right way. This missed our marks. A remanent value counts only the part of a film that is polar and switches."], "members": [{"member": "Hf0.5Zr0.5O2", "r²SCAN+rVV10": 69.8, "r²SCAN": 71.7, "PBEsol": 69.7, "LDA": 69.0}, {"member": "HfO2", "r²SCAN+rVV10": 70.3, "r²SCAN": 72.1, "PBEsol": 70.2, "LDA": 69.5}, {"member": "ZrO2", "r²SCAN+rVV10": 69.6, "r²SCAN": 71.5, "PBEsol": 69.4, "LDA": 68.7}], "agreement": {"margin": 0.3, "all methods": {"on_each_member's_sign": {"agree": 3, "disagree": 0}, "on_each_pair's_order": {"agree": 2, "disagree": 0, "too_close_to_tell": 1}}, "r²SCAN against r²SCAN+rVV10": {"on_each_member's_sign": {"agree": 3, "disagree": 0}, "on_each_pair's_order": {"agree": 2, "disagree": 0, "too_close_to_tell": 1}, "mean_difference": 1.87, "mean_absolute_difference_as_percent_of_the_mean_size": 2.7, "mean_absolute_difference_in_changes_between_members_as_percent_of_their_mean_size": 14.3}, "PBEsol against r²SCAN+rVV10": {"on_each_member's_sign": {"agree": 3, "disagree": 0}, "on_each_pair's_order": {"agree": 2, "disagree": 0, "too_close_to_tell": 1}, "mean_difference": -0.133, "mean_absolute_difference_as_percent_of_the_mean_size": 0.2, "mean_absolute_difference_in_changes_between_members_as_percent_of_their_mean_size": 14.3}, "LDA against r²SCAN+rVV10": {"on_each_member's_sign": {"agree": 3, "disagree": 0}, "on_each_pair's_order": {"agree": 2, "disagree": 0, "too_close_to_tell": 1}, "mean_difference": -0.833, "mean_absolute_difference_as_percent_of_the_mean_size": 1.2, "mean_absolute_difference_in_changes_between_members_as_percent_of_their_mean_size": 14.3}}}]}